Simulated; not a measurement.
{"series": "Al(C2H5)(dmap)* (dmap is 1-dimethylamino-2-propoxide, C5H12NO), on the clean faces of conductors", "what_changes": "the face", "about": "These values are gathered from the members' own records, and the series may have further members that aren't given here. A pair of members is compared in the methods that have both. The methods disagree on it if two put it in opposite orders, each by more than any stated margin, and it's otherwise too close to tell if one is within that margin. Signs are counted likewise. A percentage is null where the mean size is within the margin. Agreement between methods doesn't show that they're right.", "quantities": [{"quantity": "the energy of Al(solid) + 7 CH4(g) + H2O(g) + NH3(g) → Al(C2H5)(dmap)* + 8 H2(g), in eV", "methods_and_checks": ["Plane-wave PAW DFT. rev-vdW-DF2 made the structures and vibrations, from starts that learned potentials proposed, and r²SCAN+rVV10, optB88-vdW and RPBE are single points on those structures. optB88-vdW is close kin to rev-vdW-DF2, so their agreement shows little, and RPBE has no dispersion, so it binds large fragments too weakly. A star marks what is adsorbed. Each fragment is alone in its cell on a clean face, where a film that grows is crowded and rough. Energies are electronic, with no zero-point energy unless they say so. Against 9 binding energies of H, O and small molecules on Ru, Rh and Ir, derived from measurements, the mean absolute error was 0.33 eV (29% of the mean size) in rev-vdW-DF2, 0.49 (43%) in r²SCAN+rVV10, 0.33 (29%) in optB88-vdW and 0.29 (25%) in RPBE. In rev-vdW-DF2, all of them were too strong. RPBE's error is mostly that of NH₃ and two alkanes, which it binds too weakly or not at all. In rev-vdW-DF2, 7 differences between them of over 0.2 eV (0.61 on average) were 25% off, and 100% had the right sign. So rev-vdW-DF2 missed our pass mark (0.2 eV and 25%, with differences under 50% off and 85% right in sign). Trends between faces are barely tested. No measured case had a halogen, a precursor or a large ligand, or was on Mo or a compound. In all 26 whole reactions that were checked against tabulated enthalpies (of metal halides, carbonyls and RuO₄), all four methods put the way from the gaseous precursor to the film too far uphill, by a mean 1.6 to 1.9 eV a molecule (47% to 57% of the mean size). Their spread doesn't show this error, and how it's shared among the steps is unknown."], "members": [{"member": "Ni₂Al₃(10-11)", "rev-vdW-DF2": 2.74, "r²SCAN+rVV10": 3.33, "optB88-vdW": 2.36, "RPBE": 5.55}, {"member": "η₂-CuAl(001)", "rev-vdW-DF2": 2.81, "r²SCAN+rVV10": 3.38, "optB88-vdW": 2.37, "RPBE": 5.76}, {"member": "θ-CuAl₂(001)", "rev-vdW-DF2": 2.99, "r²SCAN+rVV10": 3.59, "optB88-vdW": 2.6, "RPBE": 5.74}, {"member": "θ-CuAl₂(101)", "rev-vdW-DF2": 2.84, "r²SCAN+rVV10": 3.16, "optB88-vdW": 2.49, "RPBE": 5.72}], "agreement": {"margin": 0.05, "all methods but RPBE": {"on_each_member's_sign": {"agree": 4, "disagree": 0}, "on_each_pair's_order": {"agree": 3, "disagree": 2, "too_close_to_tell": 1}}, "all methods": {"on_each_member's_sign": {"agree": 4, "disagree": 0}, "on_each_pair's_order": {"agree": 1, "disagree": 2, "too_close_to_tell": 3}}, "r²SCAN+rVV10 against rev-vdW-DF2": {"on_each_member's_sign": {"agree": 4, "disagree": 0}, "on_each_pair's_order": {"agree": 3, "disagree": 1, "too_close_to_tell": 2}, "mean_difference": 0.52, "mean_absolute_difference_as_percent_of_the_mean_size": 18.3, "mean_absolute_difference_in_changes_between_members_as_percent_of_their_mean_size": 110.3}, "optB88-vdW against rev-vdW-DF2": {"on_each_member's_sign": {"agree": 4, "disagree": 0}, "on_each_pair's_order": {"agree": 4, "disagree": 0, "too_close_to_tell": 2}, "mean_difference": -0.39, "mean_absolute_difference_as_percent_of_the_mean_size": 13.7, "mean_absolute_difference_in_changes_between_members_as_percent_of_their_mean_size": 35.9}, "RPBE against rev-vdW-DF2": {"on_each_member's_sign": {"agree": 4, "disagree": 0}, "on_each_pair's_order": {"agree": 3, "disagree": 0, "too_close_to_tell": 3}, "mean_difference": 2.85, "mean_absolute_difference_as_percent_of_the_mean_size": 100.1, "mean_absolute_difference_in_changes_between_members_as_percent_of_their_mean_size": 85.9}}}]}